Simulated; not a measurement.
{"formula": "Cs3PaU2As6", "space_group": "C2/m", "property": "effective masses", "method": {"name": "r²SCAN+rVV10 without spin–orbit coupling or phonons, as the bare bands' conductivity masses, averaged over each edge's carriers at 300 K", "program": "The DFT code and BoltzTraP2 26.3.1"}, "notes": ["A carrier's mass is the harmonic mean over directions.", "The distance to the next band is the least at one k-point, among the states within 0.1 eV of the edge.", "The moments are held in their order, which a real crystal may have lost at 300 K. Another order, even of nearly the same energy, can halve or double a heavy mass.", "Values are capped at 50 mₑ. A heavier mass is only rough, and the interpolation's noise can make it far too light.", "In reality an actinide's 5f bands are much changed by spin–orbit coupling and by correlation, which are left out, so the figures for any edge that is made of them are only a rough guide.", "Coordinates of k are in the reciprocal axes of the conventional cell.", "The remaining notes are on the crystal's structure and ground state.", "Few compounds of Pa have been made, so a missing competing phase is likelier than usual.", "A partly filled 5f shell has several states in r²SCAN, and a calculation can end in one that is up to 0.1 eV per atom above the lowest, with another gap and another ranking of the magnetic orders.", "The ground state's moments on uranium are the spins alone, without the orbital moments that spin–orbit coupling brings. The real moments on uranium, and their order, may be quite different, or they may vanish.", "With spin–orbit coupling a gap in r²SCAN+rVV10 is usually too narrow, so it needn't be nearer the real one than the gap without.", "r²SCAN+rVV10 can choose the wrong magnetic order, or give one to a crystal that really has none."], "caution": "Some of these results are doubtful; see the notes after them.", "values": {"electron_mass_mₑ": 17, "electron_masses_by_direction_mₑ": {"along a": 12, "along b": 13, "normal to the ab plane": "over 50"}, "electron_density_of_states_mass_mₑ": 15, "effective_density_of_conduction_states_at_300_K_per_cm3": 1.4e+21, "conduction_bottom_at": "zone-boundary point k = (0.5, 0.5, 0)", "distance_to_the_next_conduction_band_of_its_spin_eV": 0.0, "hole_mass_mₑ": 1.7, "hole_masses_by_direction_mₑ": {"along b": 1.2, "along a": 1.6, "normal to the ab plane": 3.1}, "hole_density_of_states_mass_mₑ": 3.6, "effective_density_of_valence_states_at_300_K_per_cm3": 1.7e+20, "valence_top_at": "near k = (0.14, 1, 0.3)", "distance_to_the_next_valence_band_of_its_spin_eV": 0.15}, "structure": {"cell": {"a": 7.39, "b": 12.8, "c": 8.644, "beta": 106.56}, "sites": [["Cs", "2a", 0, 0, 0], ["Cs", "4g", 0, 0.3338, 0], ["Pa", "2d", 0, 0.5, 0.5], ["U", "4h", 0, 0.1667, 0.5], ["As", "4i", 0.222, 0, 0.6705], ["As", "8j", 0.2243, 0.3326, 0.6707]], "relaxed_in": "r²SCAN+rVV10", "starting_structure": "a calculated one from the Alexandria database"}, "ground_state": {"method": "r²SCAN+rVV10", "program": "dft", "energy_above_hull_meV_per_atom": 42, "magnetic_order": "antiferromagnetic"}, "notes_on_the_results": {"notes": ["Electrons, whose edge lies at the zone-boundary point k = (0.5, 0.5, 0): 12.0 mₑ along a, 12.9 along b and 57 normal to the ab plane, with a harmonic mean of 16.9. Their density-of-states mass, with all bands and valleys, is 14.8 mₑ. At the edge's own wavevector, the next band of its spin lies 0.09 eV higher. Among the states within 0.1 eV of the edge, that vertical distance falls to zero.", "HSE06 puts the conduction bottom at zone-boundary point k = (0, 0, 0.5), so the electrons' masses may differ from these.", "The remaining notes are on the crystal's structure and ground state.", "At its size, the gap in r²SCAN+rVV10 is typically 20 to 40% too narrow, by our tests, and can be under half the real one."], "on_the_method": {"known_error": "We have no test on magnets or on bands as narrow as its electrons', whose masses depend strongly on the functional, and whose real carriers often hop as small polarons."}}, "run_times": {"this_property": ["r²SCAN+rVV10 single point with band energies, 6 runs (12 atoms, 100 k-points, spin-polarised): from 35 s (bands at 1 k-point) to 4.3 min (bands at 320 k-points) on 16 vCPUs (Intel Xeon), summing to 11 min.", "BoltzTraP2, band interpolation and Boltzmann transport (12 atoms, 18 bands, 565 irreducible k-points): 11 s on 4 vCPUs (AMD EPYC).", "Together these used 3.0 vCPU-hours."]}}